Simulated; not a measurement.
{"formula": "La2Co2SnC", "space_group": "Immm", "property": "Mössbauer parameters", "of": {"nucleus": "119Sn"}, "method": {"name": "r²SCAN", "program": "dft", "known_error": "In our tests its isomer shifts missed 27 measured ones by 0.12 mm/s on average, and its splittings were typically a quarter off, and too large for tin(II)."}, "notes": ["The parameters are for atoms at rest. Velocities are for the γ ray of 23.87 keV. The splitting has the sign of eQVzz, for the excited level's tabulated quadrupole moment Q of −132 mb (Stone, IAEA, INDC(NDS)-0833, 2021).", "The hyperfine field rests on the calculated magnetic order, leaves out its orbital and dipolar parts, and isn't given as a value. At Sb in Pd₂MnSb it was 15% too large (Phys. Rev. C 13, OSTI 7362589).", "The isomer shift is against CaSnO₃ or SnO₂, from the density at the nucleus by a straight line that is fitted to the measured shifts of 27 sites. How well it ranks similar crystals hasn't been tested.", "Spin–orbit coupling is left out, which can move the gradients at and beside Sn. In our tests it moved some heavy elements' by next to nothing, and Bi's in Bi₂Se₃ by over half.", "The gradients are those of the magnetic state, whose order, uneven filling of the orbitals or slight distortion can give a site a gradient or an asymmetry that the structure's symmetry forbids.", "The remaining notes are on the crystal's structure and ground state.", "r²SCAN puts the magnetic metals Cr, Fe and Co too low in energy beside many of their compounds, so one that has been made can seem unstable, most of all where that element is among its competing phases.", "r²SCAN can give a metal moments that are too large, or that the real one lacks, and can choose the wrong order."], "structure": {"cell": {"a": 4.379, "b": 6.179, "c": 8.98}, "sites": [["La", "4i", 0, 0, 0.3096], ["Co", "4g", 0, 0.2169, 0], ["Sn", "2b", 0, 0.5, 0.5], ["C", "2d", 0.5, 0, 0.5]], "relaxed_in": "r²SCAN", "starting_structure": "a calculated one, made by putting other elements into a structure from the Materials Project or the Crystallography Open Database and relaxing it with the learned potential PET-OMat"}, "values": {"sites": {"Sn": {"isomer_shift_mm_per_s": 1.58, "quadrupole_splitting_mm_per_s": 0.95, "Vzz_1e21_V_per_m2": -11.5, "asymmetry": 0.08, "Vzz_axis": "along a", "contact_hyperfine_field_T": null}}}, "ground_state": {"method": "r²SCAN", "program": "dft", "energy_above_hull_meV_per_atom": 108, "magnetic_order": "antiferromagnetic"}, "notes_on_the_results": {"notes": ["At Sn the calculation gives a contact hyperfine field of size 2.3 T.", "By Löwdin's projections, Sn's valence shell holds 1.36 s and 3.24 p electrons, of which the p orbital along the axis of Vzz holds 1.13 electrons, and the two across it 1.05 each on average. These counts move charge from anions to cations, so they compare only between sites with like neighbours, and to about 0.03 electron. In our tests an imbalance of under 0.2 electron followed the gradient poorly. In a few test crystals an s electron was worth about +3.6 mm/s of shift, and a p electron −0.4."]}, "run_times": {"this_property": ["r²SCAN single point with electric field gradients, 2 runs (12 atoms, spin-polarised): 73 s (384 k-points) and 2.1 min (864 k-points) on 16 vCPUs (AMD EPYC).", "r²SCAN single point (12 atoms, 384 k-points, spin-polarised): 94 s on 16 vCPUs (AMD EPYC).", "Together these used 79 vCPU-minutes."]}}